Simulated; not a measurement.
{"formula": "CsAu3Se2", "space_group": "P-3m1", "property": "quasiparticle band gap", "method": {"name": "G₀W₀ from r²SCAN with the DFT code's correction for the incomplete basis, without phonons or spin–orbit coupling, but for the values that name the coupling", "program": "The DFT code, with the basis correction from", "known_error": "In our one test on a compound of Au, G₀W₀ from r²SCAN with the basis correction and the self-energy's diagonal alone lay 0.20 eV below one measured optical gap (8%), which an exciton can lower. Spin–orbit coupling was included in that test."}, "notes": ["For the gap with spin–orbit coupling, each band edge is moved as the coupling moves it in r²SCAN.", "Excitons absorb light below this gap: by some tens of meV in a covalent semiconductor, by up to several tenths of an eV in an oxide, and by 1 to 4 eV where molecular ions or separate groups, such as NO₂⁻ or VO₄³⁻, hold them."], "values": {"band_gap_eV": 3.03, "gap_type": "indirect", "valence_top_at": "A", "conduction_bottom_at": "M", "least_direct_gap_eV": 3.27, "least_direct_gap_at": "A", "numerical_error_eV": 0.26, "quasiparticle_weight_at_valence_top": 0.77, "quasiparticle_weight_at_conduction_bottom": 0.81, "gap_between_the_same_states_in_r²SCAN_eV": 2.01, "gap_between_the_same_states_with_bare_exchange_eV": 7.9, "band_gap_with_spin_orbit_eV": 2.84, "gap_type_with_spin_orbit": "indirect, but nearly direct", "conduction_bottom_with_spin_orbit_at": "Γ", "least_direct_gap_with_spin_orbit_eV": 2.93}, "structure": {"cell": {"a": 6.282, "c": 5.144}, "sites": [["Cs", "1a", 0, 0, 0], ["Au", "3f", 0.5, 0, 0.5], ["Se", "2d", "1/3", "2/3", 0.1796]], "relaxed_in": "r²SCAN+rVV10", "starting_structure": "a measured one from the Crystallography Open Database"}, "ground_state": {"method": "r²SCAN+rVV10", "program": "dft", "energy_above_hull_meV_per_atom": 0, "band_gap_eV": 1.96, "band_gap_with_spin_orbit_eV": 1.79, "magnetic_order": "none"}, "notes_on_the_results": {"notes": ["G₀W₀ starts from r²SCAN without rVV10, whose gap on this structure is 2.01 eV.", "On 36 k-points, with the screening and the empty bands cut off at 100 eV, G₀W₀'s gap is an unconverged 2.44 eV between the final edge states. Extrapolating the mesh, from 18 and 36 points, changes that by +0.01 eV. The DFT code's own correction for the incomplete basis, taken from two further runs on that finer mesh, one without it and one with it and with the program's own choice of bands and screening cutoff, changes it by +0.58 eV. An edge lies between the mesh's points, where the correction is interpolated. The numerical error is about ±0.26 eV, mostly from the basis. The basis's share of that error isn't measured for this crystal, but is taken as 40% of the correction, and at least 0.25 eV.", "The compact d levels of Au converge very slowly with the basis in GW, so where they form a band edge, the gap rests on the DFT code's correction for that basis, and may be off by a few tenths of an eV. Its accuracy isn't established for Au, where the error may be larger.", "As is usual, this G₀W₀ takes only the self-energy's diagonal, and linearises the quasiparticle equation. The weights Z are from the runs without the basis correction.", "The DFT code gives the quasiparticle levels and their correction for the basis, and our own scripts extrapolate them in k-points and interpolate them onto a denser mesh of k-points."]}, "run_times": {"this_property": ["G₀W₀@r²SCAN quasiparticle energies with their ground state, 2 runs (6 atoms, 448 bands, 100 eV screening cutoff): 21 s (18 k-points) and 33 s (36 k-points) on 4 vCPUs (Intel Xeon).", "r²SCAN+rVV10 single point with band energies (6 atoms, 80 k-points, bands at 9 k-points): 6 s on 4 vCPUs (Intel Xeon).", "G₀W₀@r²SCAN quasiparticle energies without the basis correction, with their ground state (6 atoms, 36 k-points, 448 bands, 100 eV screening cutoff): 95 s on 4 vCPUs (Intel Xeon).", "G₀W₀@r²SCAN quasiparticle energies with the basis correction, with their ground state (6 atoms, 36 k-points, 286 bands, 101 eV screening cutoff): 83 s on 4 vCPUs (Intel Xeon).", "r²SCAN single point, 2 runs (6 atoms): 10 s (80 k-points) and 11 s (243 k-points) on 4 vCPUs (AMD EPYC).", "r²SCAN single point with band energies, 4 runs (6 atoms, 80 k-points): from 6 s (bands at 6 k-points) to 11 s (bands at 52 k-points) on 4 vCPUs (AMD EPYC), summing to 33 s.", "r²SCAN+SOC single point with band energies (6 atoms, 80 k-points, with a search for the band edges over many further k-points): 7 s on 16 vCPUs (AMD EPYC).", "Together these used 21 vCPU-minutes."]}}